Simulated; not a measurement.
{"material": "amorphous La₀.₇Ti₀.₃O₁.₄₁N₀.₁₆ on GaN", "family": "amorphous insulators on GaN and silicon carbide", "design": {"channel": "GaN", "host": "La", "guest": "Ti", "share": 0.3, "nitrogen": 0.1}, "what": "one cell of amorphous La₀.₇Ti₀.₃O₁.₄₁N₀.₁₆", "formula": "La26Ti11N6O52", "method": "Quenched from the melt with the learned potential PET-MAD, which also gave the vibrations, and relaxed with its cell in r²SCAN (our DFT code). The gap with vibrations is from one snapshot, so its difference from the gap at rest is noisy. A gap is at Γ. It passes over one filled level for every 20 anions, and up to as many empty ones that are spread over fewer than ten atoms. The optical permittivity is from r²SCAN in VASP.", "check_against_measurements": {"summary": "Barriers for holes were compared with 18 photoemission values from three groups, mostly of simple oxides on GaN. A change of insulator within one group's values was 0.63 eV off, against 1.03 eV for predicting no change, but among the metal oxides alone it was hardly better than predicting no change. Barriers for electrons failed the same check (1.6 eV off, no better than no change), and oxynitrides, the interface's own dipole and the other properties are unchecked.", "properties": {"barrier for holes": {"bar": "missed, with an error in a change of 0.63 eV, where 0.5 was allowed and predicting no change gives 1.03", "least_change_taken_as_resolved": "0.65 eV"}}, "failed": {"barrier for electrons": "an error in a change of 1.63 eV, against a bar of 0.50 and 1.60 for predicting no change"}}, "known_limit": "Against 12 measured cases on GaN and SiC, ten of this method's conduction edges were within about 0.8 eV, as often high as low. MgO's was about 3 eV too low, and that of an oxide of Al and Ti 1.5 eV too high. So a change in the barrier for electrons between insulators was no better than predicting none.", "caveats": ["By our own rule, a cell is partly crystallised if its cations' strongest Bragg peak is over half a perfect crystal's. Glassy ones have 0.15 to 0.4 of it, and some lie between.", "The hybrid's gaps of these glasses can miss those of real films by about 2 eV either way. Silica's is 9.9 eV against a measured 8.9 (Afanas'ev and Stesmans, 2000), and MgO's barriers on GaN are 2.3 eV for holes and 0.1 for electrons, against a measured 1.2 and 2.8 (Supardan and colleagues, 2019)."], "quench_ps": 14.4, "partly_crystallised": false, "density_g_cm3": 5.535, "optical_permittivity_zz": 4.515, "gap_ev": {"r2scan": 2.992, "hse06": 3.835, "dielectric_dependent_pbe0": 4.353, "dielectric_dependent_pbe0_with_vibrations": 4.289}, "cations": {"La": {"anions_around": 6.885, "median_bond_angstrom": 2.525}, "Ti": {"anions_around": 4.727, "median_bond_angstrom": 1.864}}, "largest_force_left_ev_angstrom": 0.043, "structure_from_learned_potential": {"lattice_angstrom": [[11.507, 0.0, 0.0], [0.0, 11.507, 0.0], [0.0, 0.0, 11.507]], "sites_fractional": [["O", 0.118, 0.0467, 0.493], ["O", 0.7434, 0.7439, 0.0739], ["O", 0.0236, 0.4817, 0.1418], ["La", 0.5486, 0.086, 0.8727], ["La", 0.8577, 0.6278, 0.6935], ["O", 0.4852, 0.7374, 0.7515], ["Ti", 0.2713, 0.4783, 0.516], ["O", 0.7287, 0.7555, 0.5872], ["La", 0.9131, 0.6111, 0.013], ["Ti", 0.0704, 0.0662, 0.6409], ["La", 0.0556, 0.0538, 0.1343], ["La", 0.3541, 0.8707, 0.0536], ["O", 0.2459, 0.5049, 0.6715], ["O", 0.767, 0.5588, 0.867], ["La", 0.719, 0.5971, 0.2645], ["Ti", 0.3597, 0.1231, 0.1974], ["Ti", 0.884, 0.1458, 0.9093], ["O", 0.2423, 0.7577, 0.807], ["O", 0.4028, 0.2148, 0.8085], ["O", 0.5428, 0.4726, 0.1803], ["N", 0.2656, 0.4934, 0.1528], ["La", 0.8017, 0.2501, 0.6254], ["La", 0.7646, 0.9253, 0.6877], ["O", 0.4561, 0.9974, 0.1848], ["O", 0.5964, 0.8821, 0.944], ["La", 0.5495, 0.3529, 0.3678], ["O", 0.0969, 0.2581, 0.2018], ["O", 0.6509, 0.2615, 0.7727], ["Ti", 0.857, 0.8462, 0.1897], ["O", 0.9088, 0.0743, 0.6612], ["N", 0.8555, 0.192, 0.064], ["La", 0.2315, 0.1275, 0.8678], ["La", 0.429, 0.3618, 0.0542], ["La", 0.1515, 0.7053, 0.6121], ["Ti", 0.5658, 0.0888, 0.5481], ["O", 0.4606, 0.0464, 0.4415], ["La", 0.2493, 0.5864, 0.9342], ["O", 0.6997, 0.0245, 0.4968], ["O", 0.3306, 0.1594, 0.0493], ["Ti", 0.3652, 0.8398, 0.7482], ["La", 0.5308, 0.7033, 0.5329], ["La", 0.4185, 0.6187, 0.2521], ["La", 0.9283, 0.8216, 0.4519], ["O", 0.1793, 0.9546, 0.0122], ["O", 0.0246, 0.0851, 0.9188], ["O", 0.6015, 0.2131, 0.0339], ["O", 0.9292, 0.7047, 0.2166], ["O", 0.1281, 0.4409, 0.4555], ["O", 0.5685, 0.0092, 0.6859], ["N", 0.1793, 0.3758, 0.9476], ["O", 0.3092, 0.6144, 0.4479], ["O", 0.0306, 0.5959, 0.8082], ["O", 0.4842, 0.8004, 0.3647], ["La", 0.2901, 0.9013, 0.3958], ["La", 0.7134, 0.3763, 0.9335], ["O", 0.7544, 0.8067, 0.3171], ["O", 0.4152, 0.6811, 0.0323], ["Ti", 0.9558, 0.4565, 0.4787], ["O", 0.7912, 0.4744, 0.1086], ["N", 0.9019, 0.4276, 0.6232], ["O", 0.5973, 0.2469, 0.5456], ["O", 0.7056, 0.2099, 0.2618], ["Ti", 0.7137, 0.1407, 0.1233], ["O", 0.3662, 0.3571, 0.4963], ["O", 0.9716, 0.6214, 0.5051], ["O", 0.1124, 0.6957, 0.0275], ["O", 0.9757, 0.8166, 0.6531], ["O", 0.9642, 0.2859, 0.4269], ["O", 0.9206, 0.8944, 0.0445], ["O", 0.2776, 0.7829, 0.2258], ["O", 0.7657, 0.0347, 0.8842], ["O", 0.229, 0.0673, 0.2708], ["O", 0.1272, 0.2087, 0.6811], ["O", 0.3303, 0.8304, 0.5932], ["La", 0.1554, 0.2315, 0.4064], ["La", 0.0537, 0.853, 0.8812], ["O", 0.8894, 0.2811, 0.8261], ["O", 0.8349, 0.4711, 0.3685], ["N", 0.5172, 0.459, 0.8898], ["La", 0.479, 0.3582, 0.7138], ["O", 0.8193, 0.8029, 0.8519], ["La", 0.6086, 0.9492, 0.3151], ["La", 0.1257, 0.6507, 0.242], ["Ti", 0.749, 0.8798, 0.9761], ["La", 0.5816, 0.6556, 0.916], ["N", 0.5703, 0.5531, 0.4084], ["O", 0.408, 0.259, 0.2533], ["O", 0.1522, 0.9765, 0.7403], ["O", 0.9488, 0.9431, 0.2738], ["La", 0.0682, 0.3936, 0.7676], ["O", 0.7257, 0.9765, 0.1356], ["O", 0.1223, 0.7879, 0.4244], ["Ti", 0.1497, 0.3892, 0.1075], ["La", 0.8929, 0.3334, 0.2285], ["O", 0.3773, 0.9624, 0.8528]]}, "structure_after_r2scan": {"lattice_angstrom": [[11.598, -0.12, 0.021], [-0.12, 11.509, -0.032], [0.021, -0.032, 11.359]], "sites_fractional": [["O", 0.0491, 0.0343, 0.5007], ["O", 0.7351, 0.7415, 0.086], ["O", 0.0314, 0.4822, 0.1402], ["La", 0.5492, 0.0898, 0.8715], ["La", 0.8589, 0.6419, 0.6972], ["O", 0.4974, 0.7533, 0.7577], ["Ti", 0.2806, 0.4652, 0.5095], ["O", 0.7204, 0.748, 0.5869], ["La", 0.915, 0.6159, 0.0242], ["Ti", 0.0377, 0.0411, 0.6576], ["La", 0.0645, 0.0677, 0.1273], ["La", 0.3607, 0.8657, 0.0439], ["O", 0.3328, 0.5226, 0.6493], ["O", 0.7892, 0.5549, 0.8731], ["La", 0.721, 0.6054, 0.2726], ["Ti", 0.3482, 0.1248, 0.2048], ["Ti", 0.8844, 0.1411, 0.8913], ["O", 0.258, 0.7599, 0.8055], ["O", 0.4053, 0.2301, 0.8322], ["O", 0.5487, 0.4706, 0.1702], ["N", 0.2719, 0.4853, 0.1373], ["La", 0.7967, 0.2513, 0.619], ["La", 0.7478, 0.9218, 0.6879], ["O", 0.4373, 0.9953, 0.1906], ["O", 0.5793, 0.8887, 0.9733], ["La", 0.5575, 0.3449, 0.3553], ["O", 0.0916, 0.2616, 0.2086], ["O", 0.6554, 0.2508, 0.7727], ["Ti", 0.8647, 0.8496, 0.1873], ["O", 0.8848, 0.0861, 0.7047], ["N", 0.8592, 0.1985, 0.0517], ["La", 0.2315, 0.1272, 0.8586], ["La", 0.4322, 0.3543, 0.0421], ["La", 0.1665, 0.6866, 0.6034], ["Ti", 0.5629, 0.0914, 0.5452], ["O", 0.4663, 0.0459, 0.4328], ["La", 0.2564, 0.582, 0.9264], ["O", 0.699, 0.033, 0.4988], ["O", 0.2898, 0.1657, 0.0642], ["Ti", 0.3763, 0.8464, 0.742], ["La", 0.528, 0.6904, 0.5407], ["La", 0.4219, 0.6083, 0.2434], ["La", 0.9476, 0.8421, 0.449], ["O", 0.182, 0.9533, 0.0097], ["O", 0.0234, 0.0823, 0.9102], ["O", 0.6058, 0.2105, 0.0353], ["O", 0.9363, 0.7097, 0.2205], ["O", 0.1229, 0.4416, 0.5415], ["O", 0.5502, 0.0062, 0.6795], ["N", 0.1693, 0.3769, 0.9339], ["O", 0.275, 0.5875, 0.4077], ["O", 0.0553, 0.6079, 0.7754], ["O", 0.4967, 0.7898, 0.361], ["La", 0.3084, 0.8947, 0.385], ["La", 0.7235, 0.3749, 0.9344], ["O", 0.7668, 0.816, 0.3229], ["O", 0.4203, 0.6752, 0.0269], ["Ti", 0.9509, 0.468, 0.491], ["O", 0.7956, 0.481, 0.1177], ["N", 0.8766, 0.4416, 0.6262], ["O", 0.5924, 0.2514, 0.5443], ["O", 0.7189, 0.2116, 0.2595], ["Ti", 0.7243, 0.1414, 0.1178], ["O", 0.3318, 0.3245, 0.4742], ["O", 0.9793, 0.6338, 0.5159], ["O", 0.1212, 0.6917, 0.021], ["O", 0.9566, 0.8633, 0.6612], ["O", 0.9581, 0.3021, 0.4388], ["O", 0.9161, 0.8742, 0.0309], ["O", 0.2868, 0.7776, 0.2194], ["O", 0.7561, 0.0299, 0.8974], ["O", 0.2264, 0.0764, 0.2991], ["O", 0.1081, 0.1939, 0.6705], ["O", 0.3433, 0.8193, 0.5843], ["La", 0.1359, 0.2175, 0.4412], ["La", 0.0692, 0.8461, 0.8824], ["O", 0.8903, 0.2875, 0.8236], ["O", 0.8405, 0.4856, 0.3698], ["N", 0.5333, 0.4598, 0.8824], ["La", 0.486, 0.3638, 0.712], ["O", 0.7684, 0.7938, 0.849], ["La", 0.6139, 0.9452, 0.3115], ["La", 0.1328, 0.6508, 0.2409], ["Ti", 0.7341, 0.8809, 0.9828], ["La", 0.5916, 0.6552, 0.9207], ["N", 0.554, 0.5375, 0.4139], ["O", 0.4262, 0.2554, 0.2352], ["O", 0.156, 0.9716, 0.7352], ["O", 0.9622, 0.9509, 0.2615], ["La", 0.0579, 0.3889, 0.7569], ["O", 0.7374, 0.9777, 0.1413], ["O", 0.1351, 0.7917, 0.4254], ["Ti", 0.1512, 0.3843, 0.1006], ["La", 0.897, 0.3401, 0.2321], ["O", 0.3761, 0.9722, 0.8486]]}, "run_times": ["r²SCAN and HSE06 on the channel's crystal in our DFT code (4 atoms): 11 s on 16 vCPUs (Intel Xeon).", "melt, quench and vibrations of the glass with PET-MAD, 6 runs (95 atoms): 1,873 to 1,937 s each on 4 vCPUs (AMD EPYC).", "r²SCAN relaxation of the glass in our DFT code, 6 runs (95 atoms): 375 to 842 s each on 16 vCPUs (Intel Xeon).", "levels of the glass in our DFT code, once with HSE06 and twice with dielectric-dependent PBE0, 6 runs (95 atoms): 301 to 638 s each on 16 vCPUs (AMD EPYC, Intel Xeon).", "melt and quench of the insulator on the channel with PET-MAD, 10 runs (277 atoms): 719 to 3,154 s each on 16 vCPUs (AMD EPYC, Intel Xeon).", "r²SCAN relaxation of the stack in our DFT code, 10 runs (367 atoms): 475 to 1,443 s each on 16 vCPUs (AMD EPYC, Intel Xeon)."]}